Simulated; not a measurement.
{"formula": "YScO3", "space_group": "P6_3/mmc", "property": "surface energy and band edges", "of": {"face": "(1 0 -1 0)", "termination": "ScO2, with Y2O2 at 1.03 Å beneath it as cut"}, "method": {"name": "r²SCAN on a slab, with HSE06 for the band edges that are marked so", "program": "dft", "known_error": "In our tests on ten faces, ionisation energies were on average 0.4 eV off in HSE06 and 0.8 in r²SCAN, and up to 1.1 and 1.7 too low (MgO), and seven faces' affinities 0.3 and 0.4 eV off on average, and up to 0.9 and 1.2; the surface energy is untested."}, "notes": ["The band edges are the crystal's own, and leave out the face's states in the gap.", "The cut breaks 9.1 Y–O (2.29 Å) and 4.6 Sc–O (2.06 Å) bonds per nm², for the two new faces together.", "The slab is bare and stoichiometric. A learned potential (PET-OMat) chose its cut and starting positions, from which r²SCAN relaxed it, with its middle held. A reconstruction may have been missed.", "The remaining notes are on the crystal's structure and ground state.", "The gap in r²SCAN is typically 20 to 30% too narrow, by our tests."], "caution": "The crystal's structure or ground state is in some doubt; see the notes after the results.", "structure": {"cell": {"a": 3.566, "c": 12.27}, "sites": [["Y", "2a", 0, 0, 0], ["Sc", "2c", "1/3", "2/3", 0.25], ["O", "2b", 0, 0, 0.25], ["O", "4f", "1/3", "2/3", 0.0825]], "relaxed_in": "r²SCAN", "starting_structure": "a calculated one from the Materials Project", "slab": {"atoms": 60, "thickness_A": 18.5, "surface_cell": {"a": 3.57, "b": 12.27, "gamma": 90.0}}}, "values": {"surface_energy_J_per_m2": 1.25, "ionisation_energy_eV": 5.77, "electron_affinity_eV": 2.04, "ionisation_energy_hse06_eV": 6.45, "electron_affinity_hse06_eV": 1.53, "gap_at_face_eV": 3.29, "filled_surface_states_above_valence_top_eV": 0.17, "empty_surface_states_below_conduction_bottom_eV": 0.27, "tensile_surface_stress_averaged_over_directions_N_per_m": 1.6, "outer_atoms_move_out_from_slab_middle_A": {"Sc": -0.22, "O": -0.01}}, "ground_state": {"method": "r²SCAN", "program": "dft", "energy_above_hull_meV_per_atom": 37, "magnetic_order": "none"}, "notes_on_the_results": {"notes": ["The remaining notes are on the crystal's structure and ground state.", "Another structure of this formula, one from the Materials Project in space group Pnma, lies 21 meV per atom below the crystal."]}, "run_times": {"this_property": ["The learned potential PET-OMat, first guess at the structure, which DFT may not use (10 atoms): 12 s on 4 vCPUs (Intel Xeon).", "The learned potential PET-OMat, screening and relaxations of candidate slabs, 3 runs (at most 128 atoms): from 81 s (1 face) to 6.2 min (13 faces) on 16 vCPUs (AMD EPYC), summing to 9.3 min.", "r²SCAN relaxation in a fixed cell, 6 runs (cell with vacuum): from 20 s (40 atoms, 10 k-points, 5 steps) to 72 s (120 atoms, 6 k-points, 6 steps) on 16 vCPUs (AMD EPYC), summing to 3.9 min.", "r²SCAN single point, 6 runs: from 10 s (10 atoms, 96 k-points) to 49 s (40 atoms, 12 k-points, cell with vacuum) on 4 vCPUs (AMD EPYC), summing to 2.2 min.", "r²SCAN single point, 6 runs (cell with vacuum): from 17 s (80 atoms, 2 k-points) to 46 s (120 atoms, 6 k-points) on 16 vCPUs (AMD EPYC), summing to 2.7 min.", "r²SCAN single point with band energies, 3 runs (cell with vacuum): from 40 s (60 atoms, 12 k-points, bands at 23 k-points) to 1.9 min (120 atoms, 6 k-points, bands at 17 k-points) on 16 vCPUs (AMD EPYC), summing to 3.5 min.", "r²SCAN single point with band energies, 2 runs (10 atoms, bands at 1 k-point): 5 s (54 k-points) and 6 s (72 k-points) on 4 vCPUs (AMD EPYC).", "HSE06 single point with band energies (10 atoms, 54 k-points, bands at 1 k-point): 10 s on 16 vCPUs (AMD EPYC).", "HSE06 single point, 3 runs (cell with vacuum): from 37 s (40 atoms, 4 k-points) to 77 s (80 atoms, 2 k-points) on 16 vCPUs (AMD EPYC), summing to 2.5 min.", "Together these used 6.1 vCPU-hours.", "These runs were for 3 cuts of its faces together."]}}